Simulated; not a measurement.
{"formula": "La3ONS2", "space_group": "C2/m", "property": "point defect", "of": {"defect": "O on S's site", "site": ["S", "4i", 0.2108, 0, 0.1552]}, "method": {"name": "r²SCAN supercell at one k-point, searched from several starting structures in PBEsol, relaxed in VASP, given its energies by single points in our DFT code, corrected for its size, and set against HSE06's band edges", "program": "VASP 6.6.1 for the supercells' structures, with our DFT code for their energies, our DFT code for the band edges and the permittivity, and pydefect 0.10.1 for the correction", "known_error": "This sort of defect wasn't checked systematically, but donors' levels deeper than 0.1 eV were 0.4 eV from measured ones on average, and anion vacancies' 0.6 eV; formation energies were 0.5 eV off for Schottky and Frenkel pairs, nearly all in halides, and a like calculation of neutral oxygen vacancies was 0.8 eV off. All those tests but the oxygen vacancies' had VASP's energies for the supercells, and not our DFT code's. The cells weren't relaxed again in our DFT code, which would usually change the energies only slightly."}, "notes": ["N₂ and O₂ are taken as no richer than at 1000 K and 1 bar, and all else is at 0 K.", "An electron that might trap itself beside it wasn't sought. Only the nearest neighbours are listed, so longer bonds may be left out. HSE06 often makes so wide a gap too narrow, by a few tenths of an eV or, in the widest, by over 2 eV, so levels may lie further from one edge or both than is given, and one just inside the true gap may be missed. The edges' error also passes into the formation energies of charged states, and of those with a shallow or localised carrier.", "The remaining notes are on the crystal's structure and ground state.", "The gap in r²SCAN is typically 20 to 30% too narrow, by our tests."], "caution": "Some of these results are doubtful; see the notes after them.", "values": {"host_band_gap_eV": 2.93, "stable_charges": [0], "transition_levels": [], "formation_energy_with_fermi_level_at_valence_band_top_eV": {"0": 0.87}, "formation_energy_with_fermi_level_in_mid_gap_eV": 0.87, "growth_for_these_energies": {"favours_the_defect": "most", "chemical_potentials_from_elements_at_0_K_eV": {"O": -5.0, "S": -3.23}, "in_equilibrium_with": ["solid La₄N₂S₃ from the Materials Project", "solid La₂O₂S from the Materials Project", "solid LaN from our own calculations"]}, "opposite_growth": {"chemical_potentials_from_elements_at_0_K_eV": {"O": -4.86, "S": -2.67}, "in_equilibrium_with": ["solid La₄N₂S₃ from the Materials Project", "solid La₂O₂S from the Materials Project", "solid La₃NS₃ from the Materials Project"], "adds_to_formation_energy_eV": 0.43}}, "structure": {"cell": {"a": 15.88, "b": 4.091, "c": 10.07, "beta": 97.78}, "sites": [["La", "4i", 0.0447, 0, 0.2696], ["La", "4i", 0.2014, 0, 0.6706], ["La", "4i", 0.3854, 0, 0.0481], ["O", "4i", 0.4663, 0, 0.8565], ["N", "4i", 0.1013, 0, 0.8105], ["S", "4i", 0.2108, 0, 0.1552], ["S", "4i", 0.369, 0, 0.5235]], "relaxed_in": "r²SCAN", "starting_structure": "a calculated one, made by putting other elements into a structure from the Materials Project or the Crystallography Open Database and relaxing it with the learned potential PET-OMat"}, "ground_state": {"method": "r²SCAN", "program": "our DFT code", "energy_above_hull_meV_per_atom": 4, "magnetic_order": "none"}, "notes_on_the_results": {"notes": ["Charges from +2 to −2 were calculated, in a supercell of 56 atoms whose images lie 10.0 Å apart. There, at one mean-value k-point, away from Γ, VASP relaxed 17 defect structures with PBEsol, and then, with r²SCAN, the best at each charge that the defect held. A relaxation stops, often at its first step in the second functional, once it is predicted to gain under 4 meV more in the first or 8 meV in the second, and that gain is counted. One that runs out of steps may have up to 50 meV left. The size correction (after Kumagai and Oba) uses a static permittivity of 15.0 to 19.7 by axis. Of two sites it is on the one that is lowest at a charge of 0, by 0.18 eV in PBEsol. Its other charges were started only there, and on another site its levels may differ.", "Aligned by the mean electrostatic potential, HSE06's valence-band top lies 0.47 eV below r²SCAN's, and its conduction-band bottom 0.16 eV above r²SCAN's, whose gap is 2.29 eV with the supercell's settings. Unless it is said below, a deep level stays put while those edges move, so its depth changes by that edge's shift.", "The formation energies and levels are from single points in our DFT code with r²SCAN, at the same k-point, on the structures that VASP relaxed: the perfect cell's and the defect's at charges of +2 and 0, and also as the trapped hole distorts it. The elements' energies are our DFT code's too, as the chemical potentials are. The structures, the spins, the orbitals that decide which states count and the relaxation that follows a capture are VASP's. So are r²SCAN's own gap and band edges above, and the energy by which the perfect crystal traps a carrier, which therefore compares only roughly with the energies here.", "At a charge of 0, it has 4 La at 2.33 to 3.27 Å and 2 O at 3.58 Å, where S had 6 La at 2.92 to 3.14 Å and 2 O at 3.47 Å (of which 2 La are now 3.69 Å away), and lies 0.6 Å off the site. At a charge of +1 the defect has the localised hole. 51% of its orbital is on one N, with 20% on one La nearby. The N's 4 bonds to La, of 2.27 to 2.49 Å, change by between −0.06 and +0.20 Å.", "These energies put the crystal 4 meV per atom above its competing phases of other formulas, which is within the functional's error, so it is taken as level with them, which narrows the chemical potentials' range or fixes them.", "The following capture's numbers are only for information, and aren't settled, since the energy of one of its two charges isn't. At a charge of +1 the defect can capture an electron from the conduction-band bottom, which frees 2.53 eV. The atoms then move, by 2.9 amu^½ Å in mass-weighted distance, and give 0.58 eV to phonons, so the emission peaks at 1.95 eV. Of that relaxation, 0.19 eV is the correction for the cell's size, mostly for the ions' polarisation beyond it. The motion and its forces are only those within the cell. By the forces that set off that motion, the phonons' mean energy is 33 meV, and so the Huang–Rhys factor is 17. That makes the band 0.33 eV wide at half its height in the cold, and 0.44 eV at 300 K. The two states' parabolas cross 1.6 eV up, which is the classical barrier to capture without light. Any error in HSE06's gap passes into these energies.", "Much of the conduction-band bottom lies on La, whose 4f levels r²SCAN misplaces, so the defect's levels are less sure than usual.", "A hole traps itself beside it by 0.40 eV, and in the perfect crystal by 0.29 eV, both by VASP, so the defect hardly binds it, and the energy and levels at a charge of +1 aren't counted.", "These numbers aren't settled, and are only for information. With the Fermi level at the valence-band top, the formation energy came out at 2.48 eV at a charge of +2 and 0.47 eV at +1. A localised carrier's energy is from an orbital of the distorted cell without it, and moves with its band edge from r²SCAN to HSE06. Counted from the valence-band top, the runs put the level (+1/0) at 0.40 eV."]}, "run_times": {"this_property": ["Our DFT code, r²SCAN single point (14 atoms, 36 k-points): 15 s on 4 vCPUs (Intel Xeon).", "Our DFT code, HSE06 single point with band energies (14 atoms, 36 k-points, bands at 3 k-points): 3.4 min on 16 vCPUs (Intel Xeon).", "Our DFT code, r²SCAN single point with band energies (14 atoms, 60 k-points, bands at 4 k-points): 25 s on 4 vCPUs (Intel Xeon).", "Our DFT code, r²SCAN DFPT Γ-point phonons, permittivity and Born charges with their ground state (14 atoms, 60 k-points, further k-points of its own for the field's response): 52 s on 16 vCPUs (AMD EPYC).", "pydefect, finite-size charge corrections, 21 runs: 2 to 7 s each on 4 vCPUs, summing to 66 s.", "Our DFT code, r²SCAN single point, 4 runs (56 atoms, 1 k-point): from 37 s (charged cell) to 64 s on 4 vCPUs (Intel Xeon), summing to 3.4 min.", "Our DFT code, r²SCAN single point with band energies (14 atoms, 60 k-points, bands at 14 k-points): 16 s on 4 vCPUs (Intel Xeon).", "Its runs, timed or not, include those on the perfect crystal, and any on an element, but not those behind its hull of competing phases."]}}